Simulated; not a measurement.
{"formula": "Cu2HgGeSe2S2", "space_group": "C2", "property": "spin–orbit splittings at the band edges", "method": {"name": "r²SCAN with spin–orbit coupling", "program": "dft", "known_error": "In our tests on 11 semiconductors with no atom heavier than tellurium, r²SCAN's split-off energies were typically 5% under the measured ones (in Carrier and Wei, arXiv:cond-mat/0403409), while its gaps are usually too narrow, and its spin splittings have had only one test against measurement (Sakano et al., arXiv:1205.3005)."}, "notes": ["The bands, and so the gap, were made self-consistent with spin–orbit coupling, with no atom moved.", "Coordinates of k are in the reciprocal axes of the conventional cell.", "The remaining notes are on the crystal's structure and ground state.", "The ground state's two gaps alone don't show whether spin–orbit coupling has inverted the bands.", "r²SCAN puts Cu's and Ag's filled d levels too high, so such a compound's gap is typically 0.6 to 1.1 eV too narrow, and can close."], "caution": "Some of these results are doubtful; see the notes after them.", "values": {"r²SCAN_gap_without_the_coupling_eV": 0.06, "r²SCAN_gap_with_the_coupling_eV": 0.05, "valence_top_at": "near k = (0.07, 0, −0.03)", "conduction_bottom_at": "Γ", "valence_spin_splitting_meV": 12, "valence_spin_splitting_coefficient_α_eV_Å": 0.74, "conduction_spin_splitting_meV": 1, "conduction_spin_splitting_coefficient_α_eV_Å": 0.37}, "structure": {"cell": {"a": 12.109, "b": 5.641, "c": 5.655, "beta": 117.1}, "sites": [["Cu", "4c", 0.2503, 0, 0.28], ["Hg", "2a", 0, 0.5022, 0], ["Ge", "2b", 0, 0.0176, 0.5], ["Se", "4c", 0.1397, 0.7804, 0.8653], ["S", "4c", 0.1323, 0.234, 0.4038]], "relaxed_in": "r²SCAN", "starting_structure": "a calculated one from the Open Quantum Materials Database"}, "ground_state": {"method": "r²SCAN", "program": "dft", "energy_above_hull_meV_per_atom": 19, "magnetic_order": "none"}, "notes_on_the_results": {"notes": ["r²SCAN's gap with the coupling, 0.05 eV, is well under HSE06's with spin–orbit coupling, 0.74, which can make the spin splittings many times too large.", "Without the coupling, the valence edge at Γ has three levels within 79 meV. With it, the second pair of levels there lies 63 meV lower than the first, and the third 92 meV lower. The closest fit to one threefold level has a split-off energy of 40 meV, with the reverse of the coupling's sign in p orbitals. That doesn't count as a value, since unrelated levels can fit so small an energy by chance.", "Without the coupling, the conduction edge isn't a threefold level that lies clear of the other bands, so it gets no split-off energy.", "Spins at the valence edge: the band's two branches lie 12 meV apart. The edge lies 0.043 Å⁻¹ from Γ, where time reversal makes them meet, and 2.9 meV higher than the band there. Near Γ they part by 2αk, with a linear coefficient α of 0.74 eV Å along [1 0 3] and 0.10 across it. The spins keep mostly to one axis, roughly along [2 0 −3]. Their component along it makes up 98% of their squared length, with each direction of k weighted by its splitting squared. By the same measure, Rashba's pattern makes up 45%.", "Spins at the conduction edge: the band's two branches lie within 1 meV of each other. Near Γ they part by 2αk, with a linear coefficient α of 0.37 eV Å roughly along [1 0 1] and 0.24 across it. The spins mix Rashba's pattern with Dresselhaus's. Their component along any one axis makes up at most 57% of their squared length, with each direction of k weighted by its splitting squared. By the same measure, Rashba's pattern makes up 66%."]}, "run_times": {"this_property": ["r²SCAN+SOC single point with band energies (8 atoms, 147 k-points, with a search for the band edges over many further k-points): 3.8 min on 16 vCPUs (Intel Xeon)."]}}